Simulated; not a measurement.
{"formula": "K2PdBi2", "space_group": "Cmcm", "property": "orbital make-up of the electronic states", "method": {"name": "r²SCAN+rVV10, with Löwdin's projections of the states", "program": "our DFT code", "known_error": "In our tests on 61 crystals, our DFT code and VASP agreed within 0.05 eV on a centre and 1 point on a share nine times in ten, but another choice of orbitals often changes a share by 10 to 60% of itself, and typically moves a centre by 0.1 eV, or by 0.3 for an early metal's d and 0.7 for a metal's p."}, "notes": ["Our DFT code projects the states on free atoms' orbitals, made orthogonal by Löwdin's method, and our own script averages over energy, so counts and shares are approximate.", "A shell's centre is the mean energy of the middle 80% of its filled states, over all its element's atoms, and its marks are the means around their 10% and 90% points. Its count includes its share of the bonds, so a formally empty shell has one too.", "Energies are from the valence-band top, and states are counted down to −12 eV, or −17 for K 3p, Bi 6s and Bi 6p. A shell may have gaps between its marks, so its centre is a mean and needn't be a level. Weight in a distant band can pull a mark far out, and the centre too.", "The shares of the highest filled and the lowest empty state are means over any states that are degenerate with them. Those within 0.3 eV can differ, since a flatter band nearby can outweigh that state.", "The rest of the states lies in shells that aren't named, such as most elements' outer s, or in no orbital, as between the atoms. Most metals' empty p shells aren't projected on, so their neighbours' counts and shares take in part of that weight.", "These states are calculated without spin–orbit coupling, which would split Bi 6p.", "The remaining notes are on the crystal's structure and ground state.", "Without spin–orbit coupling, the gap in r²SCAN+rVV10 of a compound of Pb, Bi or Po can be far wider than the real one, as it is in PbTe and Bi₂Te₃."], "values": {"filled_shells": {"K 3p": {"electrons_per_atom": 6.0, "centre_eV": -14.7, "lower_mark_eV": -14.9, "upper_mark_eV": -14.5}, "Pd 4d": {"electrons_per_atom": 9.4, "centre_eV": -2.15, "lower_mark_eV": -3.3, "upper_mark_eV": -0.8}, "Bi 6s": {"electrons_per_atom": 1.8, "centre_eV": -10.32, "lower_mark_eV": -11.5, "upper_mark_eV": -7.6}, "Bi 6p": {"electrons_per_atom": 3.7, "centre_eV": -1.7, "lower_mark_eV": -3.7, "upper_mark_eV": -0.3}}, "shares_within_0.3_eV_of_the_valence_band_top_percent": {"Bi 6p": 59, "Pd 4d": 35, "Bi 6s": 1, "the rest": 6}, "shares_within_0.3_eV_of_the_conduction_band_bottom_percent": {"Bi 6p": 70, "Bi 6s": 11, "Pd 4d": 2, "the rest": 16}, "shares_of_the_highest_filled_state_percent": {"Bi 6p": 79, "Pd 4d": 16, "the rest": 4}, "shares_of_the_lowest_empty_state_percent": {"Bi 6p": 68, "Bi 6s": 13, "Pd 4d": 1, "the rest": 19}}, "structure": {"cell": {"a": 7.07, "b": 14.648, "c": 6.439}, "sites": [["K", "4c", 0, 0.19, 0.25], ["K", "4c", 0, 0.5989, 0.25], ["Pd", "4a", 0, 0, 0], ["Bi", "8g", 0.2113, 0.8877, 0.25]], "relaxed_in": "r²SCAN+rVV10", "starting_structure": "a calculated one, made by putting other elements into a structure from the Materials Project or the Crystallography Open Database and relaxing it with the learned potential PET-OMat"}, "ground_state": {"method": "r²SCAN+rVV10", "program": "our DFT code", "energy_above_hull_meV_per_atom": 0, "magnetic_order": "none"}, "notes_on_the_results": {"notes": ["The highest energy at which K 3p holds most of the states is −14.45 eV, and the next band begins 2.75 eV above that."]}, "run_times": {"this_property": ["Our DFT code, r²SCAN+rVV10 single point with density of states (10 atoms, 5×5×5 k-mesh, 9×9×9 k-mesh for the density of states): 39 s on 16 vCPUs (Intel Xeon)."]}}